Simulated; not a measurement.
{"formula": "Cs2Zn3SiP4", "space_group": "C222", "property": "spin–orbit splittings at the band edges", "method": {"name": "r²SCAN with spin–orbit coupling", "program": "dft", "known_error": "In our tests on 11 semiconductors with no atom heavier than tellurium, r²SCAN's split-off energies were typically 5% under the measured ones (in Carrier and Wei, arXiv:cond-mat/0403409), while its gaps are usually too narrow, and its spin splittings have had only one test against measurement (Sakano et al., arXiv:1205.3005)."}, "notes": ["The bands, and so the gap, were made self-consistent with spin–orbit coupling, with no atom moved.", "Coordinates of k are in the reciprocal axes of the conventional cell."], "caution": "Some of these results are doubtful; see the notes after them.", "values": {"r²SCAN_gap_without_the_coupling_eV": 0.75, "r²SCAN_gap_with_the_coupling_eV": 0.74, "valence_top_at": "Γ", "conduction_bottom_at": "zone-boundary point k = (0, 1, 0)", "valence_spin_splitting_meV": 0, "valence_spin_splitting_coefficient_α_eV_Å": 0.06, "conduction_spin_splitting_meV": 0, "conduction_spin_splitting_coefficient_α_eV_Å": "under 0.05"}, "structure": {"cell": {"a": 5.652, "b": 14.994, "c": 5.641}, "sites": [["Cs", "4k", 0.25, 0.25, 0.2417], ["Zn", "2a", 0, 0, 0], ["Zn", "2b", 0, 0.5, 0], ["Zn", "2c", 0.5, 0, 0.5], ["Si", "2d", 0, 0, 0.5], ["P", "8l", 0.2316, 0.092, 0.731]], "relaxed_in": "r²SCAN", "starting_structure": "a calculated one, made by putting other elements into a structure from the Materials Project or the Crystallography Open Database and relaxing it with the learned potential PET-OMat"}, "ground_state": {"method": "r²SCAN", "program": "dft", "energy_above_hull_meV_per_atom": 0, "magnetic_order": "none"}, "notes_on_the_results": {"notes": ["r²SCAN's gap with the coupling, 0.74 eV, is well under HSE06's with spin–orbit coupling, 1.25, which can make the spin splittings many times too large.", "Without the coupling, the valence edge at Γ has three levels within 259 meV. With it, the second pair of levels there lies 61 meV lower than the first, and the third 273 meV lower. The closest fit to one threefold level has a split-off energy of 63 meV. That doesn't count as a value, since unrelated levels can fit an energy so far under their spread by chance.", "Without the coupling, the conduction edge isn't a threefold level that lies clear of the other bands, so it gets no split-off energy.", "Spins at the valence edge: the band's two branches lie within 1 meV of each other. Near Γ they part by 2αk, with a linear coefficient α of 0.06 eV Å along [0 0 1] and under 0.05 across it. The spins point towards the point or away from it, in a radial pattern, one way where k lies along [1 0 0] and the other way where it lies across that. Their component along any one axis makes up at most 68% of their squared length, with each direction of k weighted by its splitting squared. Rashba's pattern makes up 0% of the spins' squared length, with the same weights.", "Spins at the conduction edge: the band's two branches lie within 1 meV of each other. Near the zone-boundary point k = (0, 1, 0) they have no splitting that is linear in k, or one with a coefficient under 0.05 eV Å. The fit gives about 0.022, which is too small to be resolved here.", "The remaining notes are on the crystal's structure and ground state.", "At its size, the gap in r²SCAN is typically 20 to 40% too narrow, by our tests, and can be under half the real one."]}, "run_times": {"this_property": ["r²SCAN+SOC single point with band energies (10 atoms, 75 k-points, with a search for the band edges over many further k-points): 50 s on 16 vCPUs (Intel Xeon)."]}}